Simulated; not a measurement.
{"material": "Tb on 4H-SiC(0001)", "family": "contacts to silicon carbide", "design": {"semiconductor": "4H-SiC", "face": "(0001)", "contact": "Tb"}, "name": "Tb on 4H-SiC(0001)", "semiconductor": "4H-SiC", "semiconductor_face": "(0001)", "contact": "Tb", "contact_structure": "hcp", "contact_space_group": "P6_3/mmc", "spin": "none, so any magnetic order is left out", "terminating_element": null, "segregated_element": null, "method": "Periodic cells of alternating semiconductor and contact, each with two interfaces and its own orientation of the contact, which takes the strain. The learned potential PET-MAD chose each cell's endings and arrangement. Our DFT code then relaxed all but the semiconductor's middle in r²SCAN (PAW, 480 eV). A barrier joins r²SCAN's Fermi level to the bulk's HSE06 band edges through the electrostatic potential in that middle, with spin–orbit coupling in the valence edge. It is the named face's, and the interface energy is the mean of that face's and the opposite one's. The interface energy is against the bulk semiconductor and the strained contact, whose strain energy is the learned potential's, at the chemical potentials given, which are in the middle of any range that is left free, and against the pure element for any added atoms. That with no reservoir has each cell at the potentials that favour it least, of those that the two crystals allow. A relaxation has settled once its forces are under 0.12 eV/Å and the next step promises under 0.03 eV, or once they are under 0.35 eV/Å and two steps have gained under 0.03 eV.", "check_against_measurements": {"summary": "This method failed its comparison with measurements on such contacts. Against 8 published barriers of cleanly laid or reacted contacts on bare 6H-SiC, it was 0.39 eV off (root mean square), and 0.18 eV too high on average. Seven more, on oxygen-covered 3C-SiC, were 0.71 eV too low. Over all 15, the difference between two contacts was 0.51 eV off, which is worse than the 0.41 eV of predicting none, and had the right sign in only 12 of 23 pairs that differ by 0.2 eV or more. Most compounds, and interface energies, are unchecked. The calculated gaps are 0.11 to 0.14 eV under the measured ones in Hara's thesis (Kyoto University). So these values are this method's, and aren't known to be a real contact's.", "properties": {}}, "known_limit": "Where our DFT code holds a lanthanide's 4f shell in the core, it uses pslibrary's PAW files with an added f projector. That projector was set by agreement with VASP, so a repeat in VASP isn't wholly independent.", "notes": ["with one cell, the barrier is that of the arrangement found, and another search could give a different one", "on this polar face the barrier is rough, as the potential's slope in the semiconductor's middle is followed in a straight line to the face", "the 4f electrons of Tb are held in the core, as for a trivalent atom", "every interface is clean and at 0 K; the search lets the outer 3 to 4 Å of each crystal mix, which for a reactive metal can take up most or all of the contact, as that may be only 11 Å thick", "the search is short and can miss the lowest arrangement, and the barriers have no image lowering or band bending", "the k-mesh is shifted to leave out the zone's centre, so states at a band's very edge aren't sampled; a negative barrier means that the Fermi level lies in the band, and its size is rough", "VASP supplied the band edges' small steps from the k-mesh to the true extrema, and the spin–orbit shift", "the learned potential was given Y in place of Tb", "the search could add or remove outer atoms, so the element that meets the contact needn't be the one that usually ends this face"], "electron_barrier_eV": 1.25, "hole_barrier_eV": 1.88, "hse06_band_gap_eV": 3.14, "interface_energy_J_per_m2": 0.93, "interface_energy_with_no_reservoir_J_per_m2": 1.02, "values_are": "means over the cells", "cells_without_a_result": 0, "barrier_standard_error_eV": 0.27, "barrier_standard_error_is": "from the 0.27 eV by which such a contact's cells usually scatter", "chemical_potentials_against_the_elements_eV": {"Si": -0.36, "C": -0.36, "Tb": 0.0}, "cells": [{"contact_face": "(0001)", "contact_strains_percent": [-2.8, -2.8], "area_angstrom2": 32.8, "formula": "C33Si32Tb15", "electron_barrier_eV": 1.25, "hole_barrier_eV": 1.88, "interface_energy_J_per_m2": 0.93, "rough_electron_barrier_at_the_opposite_face_eV": 1.69, "depth_of_the_deepest_atom_whose_bonding_differs_from_the_bulks_angstrom": 5.1, "k_mesh": [6, 6, 1], "largest_force_eV_per_angstrom": 0.099, "relaxation_settled": true, "thickest_mixed_layer_angstrom": 0.0, "contact_atoms": 15, "contact_atoms_over_3.6_angstrom_from_the_semiconductors": 9, "structure_from_the_learned_potential": {"lattice_angstrom": [[6.152, 0.0, 0.0], [-3.076, 5.327, 0.0], [-1.908, 0.858, 34.892]], "species": ["Tb", "Tb", "Tb", "Tb", "Tb", "Tb", "C", "C", "C", "C", "Si", "Si", "Si", "Si", "C", "C", "C", "C", "Si", "Si", "Si", "Si", "C", "C", "C", "C", "Si", "Si", "Si", "Si", "C", "C", "C", "C", "Si", "Si", "Si", "Si", "C", "C", "C", "C", "Si", "Si", "Si", "Si", "C", "C", "C", "C", "Si", "Si", "Si", "Si", "C", "C", "C", "C", "Si", "Si", "Si", "Si", "Si", "C", "C", "C", "Si", "Si", "Si", "C", "C", "Tb", "Tb", "Tb", "Tb", "Tb", "Tb", "Tb", "Tb", "Tb"], "cartesian_positions_angstrom": [[0.997, 1.837, -15.398], [-2.025, 3.541, -15.403], [0.962, 5.306, -15.406], [-0.034, 0.014, -12.652], [3.053, 1.783, -12.502], [-0.02, 3.555, -12.206], [4.603, 2.653, -10.452], [3.071, 0.008, -10.454], [1.544, 2.659, -10.452], [-3.078, 5.326, -10.335], [-0.0, 1.755, -9.782], [1.552, 4.449, -9.784], [-1.561, 4.446, -9.785], [3.073, 1.773, -9.739], [-0.002, 1.783, -7.877], [1.528, 4.433, -7.878], [-1.531, 4.432, -7.878], [3.074, 1.774, -7.859], [3.074, 3.556, -7.246], [1.531, 0.882, -7.246], [4.618, 0.883, -7.246], [-0.001, 3.55, -7.242], [0.0, 3.551, -5.347], [1.537, 0.886, -5.351], [3.076, 3.552, -5.351], [4.615, 0.887, -5.35], [1.538, 4.438, -4.726], [3.076, 1.775, -4.728], [-1.538, 4.438, -4.726], [-0.0, 1.775, -4.726], [1.538, 4.44, -2.836], [3.076, 1.776, -2.836], [-1.538, 4.44, -2.836], [0.0, 1.776, -2.836], [0.0, 0.0, -2.205], [-1.538, 2.664, -2.205], [3.076, 0.0, -2.205], [1.538, 2.664, -2.205], [0.0, 0.0, -0.312], [-1.538, 2.664, -0.312], [3.076, 0.0, -0.312], [1.538, 2.664, -0.312], [1.538, 4.44, 0.312], [3.076, 1.776, 0.312], [-1.538, 4.44, 0.312], [0.0, 1.776, 0.312], [1.538, 4.44, 2.199], [3.076, 1.776, 2.199], [-1.538, 4.44, 2.199], [0.0, 1.776, 2.199], [0.0, 3.552, 2.83], [1.538, 0.888, 2.83], [3.076, 3.552, 2.83], [4.614, 0.888, 2.83], [-0.057, 3.547, 4.695], [1.543, 0.925, 4.757], [3.126, 3.544, 4.691], [4.618, 0.848, 4.803], [1.535, 4.335, 5.264], [3.098, 1.794, 5.384], [-1.547, 4.493, 5.392], [-0.011, 1.796, 5.382], [1.555, 3.252, 7.294], [0.036, 2.019, 7.291], [-1.583, 4.6, 7.325], [3.055, 2.014, 7.301], [-1.527, 2.837, 8.002], [0.089, 0.302, 8.165], [2.858, 0.32, 8.169], [1.482, 4.703, 8.521], [-1.306, 2.673, 9.815], [1.049, 2.499, 9.987], [4.322, 0.668, 10.677], [-1.891, 4.541, 10.826], [-0.847, 2.618, 13.572], [2.152, 0.924, 13.653], [2.102, 4.386, 13.699], [1.13, 2.637, 16.571], [-1.917, 4.407, 16.531], [4.226, 0.883, 16.576]]}, "structure_relaxed_in_r2scan": {"lattice_angstrom": [[6.152, 0.0, 0.0], [-3.076, 5.327, 0.0], [-1.904, 0.847, 34.787]], "species": ["Tb", "Tb", "Tb", "Tb", "Tb", "Tb", "C", "C", "C", "C", "Si", "Si", "Si", "Si", "C", "C", "C", "C", "Si", "Si", "Si", "Si", "C", "C", "C", "C", "Si", "Si", "Si", "Si", "C", "C", "C", "C", "Si", "Si", "Si", "Si", "C", "C", "C", "C", "Si", "Si", "Si", "Si", "C", "C", "C", "C", "Si", "Si", "Si", "Si", "C", "C", "C", "C", "Si", "Si", "Si", "Si", "Si", "C", "C", "C", "Si", "Si", "Si", "C", "C", "Tb", "Tb", "Tb", "Tb", "Tb", "Tb", "Tb", "Tb", "Tb"], "cartesian_positions_angstrom": [[1.0, 1.843, -15.42], [-1.998, 3.548, -15.422], [0.974, 5.294, -15.423], [-0.016, 0.007, -12.661], [3.065, 1.782, -12.509], [-0.009, 3.556, -12.162], [4.597, 2.654, -10.451], [3.071, 0.017, -10.452], [1.548, 2.658, -10.453], [-3.079, 5.328, -10.335], [-0.002, 1.752, -9.78], [1.555, 4.453, -9.78], [-1.562, 4.451, -9.78], [3.073, 1.776, -9.737], [-0.001, 1.784, -7.875], [1.528, 4.435, -7.875], [-1.532, 4.435, -7.876], [3.074, 1.775, -7.864], [3.074, 3.557, -7.249], [1.532, 0.885, -7.247], [4.616, 0.886, -7.248], [-0.002, 3.551, -7.242], [-0.001, 3.552, -5.345], [1.537, 0.887, -5.349], [3.075, 3.552, -5.351], [4.613, 0.887, -5.35], [1.537, 4.439, -4.727], [3.075, 1.776, -4.729], [-1.538, 4.439, -4.727], [-0.001, 1.776, -4.727], [1.538, 4.44, -2.836], [3.076, 1.776, -2.836], [-1.538, 4.44, -2.836], [0.0, 1.776, -2.836], [0.0, 0.0, -2.205], [-1.538, 2.664, -2.205], [3.076, 0.0, -2.205], [1.538, 2.664, -2.205], [0.0, 0.0, -0.312], [-1.538, 2.664, -0.312], [3.076, 0.0, -0.312], [1.538, 2.664, -0.312], [1.538, 4.44, 0.312], [3.076, 1.776, 0.312], [-1.538, 4.44, 0.312], [0.0, 1.776, 0.312], [1.538, 4.44, 2.199], [3.076, 1.776, 2.199], [-1.538, 4.44, 2.199], [0.0, 1.776, 2.199], [0.0, 3.552, 2.83], [1.538, 0.888, 2.83], [3.076, 3.552, 2.83], [4.614, 0.888, 2.83], [-0.057, 3.549, 4.694], [1.539, 0.927, 4.751], [3.123, 3.544, 4.688], [4.615, 0.848, 4.796], [1.536, 4.34, 5.261], [3.095, 1.794, 5.394], [-1.551, 4.492, 5.393], [-0.015, 1.795, 5.386], [1.543, 3.262, 7.304], [0.022, 2.013, 7.28], [-1.592, 4.6, 7.319], [3.046, 2.013, 7.31], [-1.526, 2.839, 7.993], [0.079, 0.307, 8.195], [2.833, 0.313, 8.211], [1.477, 4.691, 8.536], [-1.267, 2.688, 9.812], [1.109, 2.471, 9.98], [4.351, 0.652, 10.648], [-1.883, 4.579, 10.788], [-0.82, 2.608, 13.566], [2.167, 0.921, 13.716], [2.108, 4.385, 13.718], [1.135, 2.621, 16.534], [-1.906, 4.385, 16.466], [4.239, 0.866, 16.546]]}}], "notes_on_the_results": {"notes": ["the search could add or remove atoms at the chemical potentials given, as if from a reservoir, and the interface energy includes what that gained; had the two crystals been their only source, with pure elements left over, the same cells would give 1.02 J/m², or less if those elements reacted in turn"]}, "run_times": ["structure search with the learned potential PET-MAD (80 atoms): 470 s on 16 vCPUs (AMD EPYC).", "r²SCAN relaxation in our DFT code (80 atoms): 63 s on 16 vCPUs (AMD EPYC).", "r²SCAN single point in our DFT code (80 atoms): 153 s on 16 vCPUs (AMD EPYC)."]}